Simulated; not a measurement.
{"step": "cyclo[C(CH2CH3)(O)CHCCHCH]* → CH3CH2C(O)CHCCHCH*", "face": "Ir(211)", "about": "Part of a network of reactions for the thermal atomic layer deposition of Ir on itself. The slab was cut from the crystal at rev-vdW-DF2's lattice (a = 3.859 Å), and is 8.5 Å thick, with its lowest 50% of atoms held. It has (111) terraces three atoms wide, between (100) steps. In rev-vdW-DF2's tests of this slab with Cl, CO and an adatom, a finer k-mesh than the energies' moved an energy of adsorption by up to 0.008 eV (0.4%), a wider cell (where the site was the same) by 0.009 eV (0.5%), and more held layers by 0.02 eV (1.2%), where the percentages are of those energies' mean size.", "method": "Plane-wave PAW DFT in our DFT code. rev-vdW-DF2 made the structures and vibrations, from starts that learned potentials proposed, and r²SCAN+rVV10, optB88-vdW and RPBE are single points on those structures. optB88-vdW is close kin to rev-vdW-DF2, so their agreement shows little, and RPBE has no dispersion, so it binds large fragments too weakly. A star marks what is adsorbed. Each fragment is alone in its cell on a clean face, where a film that grows is crowded and rough. Energies are electronic, with no zero-point energy unless they say so. The slab is Ir72, with its lowest 36 atoms held, in a cell of 1.09 nm² by 27.5 Å, with a dipole correction. Its k-mesh is 2×2 shifted for structures and 3×3 shifted for energies, which are extrapolated from a Gaussian smearing of 0.2 eV. Each energy had a search for lower electronic states. rev-vdW-DF2's also tested for a magnet, and the other methods have spin only where it found one. Wavenumbers are with the slab held still, so by the reduced mass the stretch of a bond to one of its atoms is too low, by up to about half where that atom is much the lighter. Reactants and products are each at their lowest found, and apart, from runs that aren't among those timed here. Atoms count as bonded within 1.22 times the sum of their covalent radii plus 0.1 Å, and hollows of different stacking aren't told apart.", "search": "The learned potential PET-MAD began 18 scans and 40 guesses with the bonds half made, and refined the lowest, which it also tried at 24 other places. Another learned potential climbed from 32 copies of the lowest tops. DFT tried 3 of the lowest paths, and a lower one may exist. Moves between sites and conformers are taken to be faster than the step. One calculator jumped between all these structures, which is the likely cause of any warning on its trajectory's energy.", "known_errors": ["Against 15 barriers of small molecules on Ru, Rh, Ir and NiAl, derived from measurements (three are those of functionals that match molecular beams, one of them RPBE), the mean absolute error was 0.41 eV (46% of the mean size) in rev-vdW-DF2, 0.50 (55%) in r²SCAN+rVV10, 0.35 (39%) in optB88-vdW and 0.16 (18%) in RPBE. On average rev-vdW-DF2 put the 7 from the gas 0.56 eV (77%) too low, the 5 splittings on the surface 0.29 eV (31%) too low and the 3 recombinations 0.28 eV (22%) too high. In rev-vdW-DF2, 29 differences between them of over 0.2 eV (0.87 on average) were 58% off, and 86% had the right sign. So rev-vdW-DF2 missed our pass mark (0.2 eV and 25%, with differences under 50% off and 85% right in sign). RPBE met it. Trends between faces are barely tested. No measured case had a halogen, a precursor or a large ligand, or was on Mo or a silicide.", "A random 162 steps were searched again on PET-MAD alone, about three times as hard and from another seed. In rev-vdW-DF2 its top was over 0.1 eV lower (about 14% of a typical barrier) in 24, and that much higher in 11. Only 10 of the lower ones were converged saddles that lead to the products, and those were at most 0.5 eV lower.", "As a test of the program alone, VASP made r²SCAN+rVV10 single points on the same structures for 1099 steps of smaller fragments without spin. Its barriers differed from our DFT code's by a mean 0.004 eV (0.6% of their mean size), and by at most 0.03."], "outcome": "The top is a saddle that was converged on DFT's forces, with a negative curvature along its mode. DFT relaxations from its two sides gave the structures before and after it. Those could stop at 0.05 eV/Å, so either may be a shelf and no true minimum.", "top_above_the_reactants_eV": {"rev-vdW-DF2": 0.83, "r²SCAN+rVV10": 0.85, "optB88-vdW": 0.82, "RPBE": 0.85, "range": "0.03 eV, 4% of their mean size (0.03 eV without RPBE)"}, "reaction_energy_eV": {"rev-vdW-DF2": -0.86, "r²SCAN+rVV10": -1.08, "optB88-vdW": -0.91, "RPBE": -0.77, "range": "0.31 eV, 34% of their mean size (0.22 eV without RPBE)", "signs": "agree"}, "rates": {"about": "By transition-state theory, at kT/h over the highest in free energy of the top and the two sides, with no tunnelling, diffusion or count of equivalent paths. Where two fragments meet, a constant is per site, and is to be multiplied by both coverages. The adsorbate's atoms vibrate harmonically on a rigid slab, with imaginary modes and those under 50 cm⁻¹ raised to that, which understates the entropy of what is loosely bound.", "°C": [200, 300, 400], "forward": {"rev-vdW-DF2_zero_point_change_to_the_top_eV": -0.08, "rev-vdW-DF2_prefactor_over_the_top_at_300_°C_per_s": "2.1e+13", "log10_rate_constant_per_s": {"rev-vdW-DF2": [5.2, 6.7, 7.7], "r²SCAN+rVV10": [5.0, 6.5, 7.6], "optB88-vdW": [5.3, 6.8, 7.8], "RPBE": [5.0, 6.5, 7.6], "range": [0.3, 0.3, 0.2], "range_without_RPBE": [0.3, 0.3, 0.2]}}, "backward": {"rev-vdW-DF2_zero_point_change_to_the_top_eV": -0.05, "rev-vdW-DF2_prefactor_over_the_top_at_300_°C_per_s": "2.3e+12", "log10_rate_constant_per_s": {"rev-vdW-DF2": [-5.2, -2.1, 0.1], "r²SCAN+rVV10": [-7.6, -4.1, -1.6], "optB88-vdW": [-5.5, -2.4, -0.2], "RPBE": [-4.4, -1.4, 0.6], "range": [3.2, 2.7, 2.2], "range_without_RPBE": [2.4, 2.0, 1.7]}}}, "in_rev-vdW-DF2": {"apart": {"cyclo[C(CH2CH3)(O)CHCCHCH]*": "O to 1 Ir; C to 1 Ir (×3); C to 2 Ir", "CH3CH2C(O)CHCCHCH*": "C to 2 Ir (×2); C to 1 Ir (×2); O to 1 Ir"}, "along_the_path": {"before": {"eV_against_the_top_on_the_structures_mesh": -0.84, "parting_C8–C15_Å": 1.56, "bonded": "O to 1 Ir; C to 1 Ir (×3); C to 2 Ir"}, "top": {"eV_against_the_top_on_the_structures_mesh": 0.0, "parting_C8–C15_Å": 2.2, "bonded": "O to 1 Ir; C to 1 Ir (×3); C to 2 Ir"}, "after": {"eV_against_the_top_on_the_structures_mesh": -0.69, "parting_C8–C15_Å": 3.36, "bonded": "O to 1 Ir; C to 1 Ir (×2); C to 2 Ir (×2)"}}, "at_the_top": {"bonds_to_the_slab_Å": {"O9–Ir(s)": [2.04], "C10–Ir(s)": [2.1], "C12–Ir(s)": [2.11, 2.14], "C13–Ir(s)": [2.14], "C15–Ir(s)": [2.06]}, "own_bonds_Å": {"C1–C5": 1.53, "C5–C8": 1.51, "C8–O9": 1.31, "C8–C10": 1.52, "C10–C12": 1.45, "C12–C13": 1.5, "C13–C15": 1.46}, "bader_charge_e": -0.64, "bader_charges_e": {"C1": 0.04, "C5": 0.05, "C8": 0.7, "O9": -1.02, "C10": -0.11, "C12": -0.23, "C13": -0.09, "C15": -0.19}, "work_function_eV": {"clean": 5.53, "with_it": 4.68}, "d_band_centre_of_the_bonded_atoms_when_clean_eV": -2.05, "largest_move_of_a_slab_atom_Å": 0.19, "wavenumbers_cm-1": "469i 63 88 134 155 196 204 253 282 328 402 460 483 506 546 588 612 699 735 769 790 810 902 914 968 1006 1025 1047 1104 1116 1139 1225 1232 1239 1265 1317 1367 1411 1442 1453 2890 2956 2968 2971 2989 3008 3021 3036", "structure_Å": "C1 0.00 0.00 4.09; H2 -0.23 -0.38 5.09; H3 -0.55 -0.61 3.36; H4 -0.37 1.03 4.01; C5 1.50 -0.06 3.83; H6 1.90 -1.07 3.96; H7 2.04 0.58 4.57; C8 1.91 0.45 2.46; O9 1.24 1.48 2.02; C10 3.37 0.34 2.05; H11 4.04 1.07 2.52; C12 3.82 -0.91 1.47; C13 2.70 -1.89 1.37; H14 2.80 -2.82 1.95; C15 1.37 -1.29 1.23; H16 0.53 -1.83 1.68; Ir(s) 1.24 2.14 0.09; Ir(s) 3.43 0.55 -0.04; Ir(s) 5.41 -1.33 0.15; Ir(s) 3.01 -2.19 -0.73; Ir(s) 0.92 -0.41 -0.58"}}, "run_times": ["a search for a fragment's poses with the learned potential PET-MAD (88 atoms): 535 s on 16 vCPUs (AMD EPYC).", "a search for a step's saddles with the learned potential PET-MAD (88 atoms): 872 s on 16 vCPUs (AMD EPYC).", "rev-vdW-DF2 search for a saddle and its ends in our DFT code, with the learned potential PET-MAD choosing the steps (88 atoms): 2,714 s on 16 vCPUs (Intel Xeon).", "rev-vdW-DF2 relaxation of a slab in our DFT code (72 atoms): 37 s on 16 vCPUs (AMD EPYC).", "rev-vdW-DF2 single point on a slab in our DFT code, with a search for lower electronic states, 3 runs (72 to 88 atoms): 43 to 681 s each on 16 vCPUs (AMD EPYC, Intel Xeon).", "r²SCAN+rVV10 single point on a slab in our DFT code, with a search for lower electronic states, 2 runs (72 to 88 atoms): 302 to 489 s each on 16 vCPUs (AMD EPYC, Intel Xeon).", "optB88-vdW single point on a slab in our DFT code, with a search for lower electronic states, 2 runs (72 to 88 atoms): 58 to 76 s each on 16 vCPUs (AMD EPYC).", "RPBE single point on a slab in our DFT code, with a search for lower electronic states, 2 runs (72 to 88 atoms): 53 to 141 s each on 16 vCPUs (AMD EPYC, Intel Xeon).", "searches for saddles and their ends with a learned potential, and not DFT (88 atoms): 28 s on one shared H100.", "rev-vdW-DF2 force constants of an adsorbate by finite differences in our DFT code, 3 runs (88 atoms): 765 to 3,872 s each on 16 vCPUs (AMD EPYC, Intel Xeon)."]}